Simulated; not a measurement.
{"formula": "Mg4In2N", "space_group": "I4_1/amd", "property": "electron–phonon coupling and superconductivity", "method": {"name": "Harmonic phonons and their coupling to the electrons by linear response in r²SCAN, without spin–orbit coupling, and then the isotropic Eliashberg equations, with an assumed μ* of 0.13, the conventional value (arXiv:cond-mat/9604124), which we take at the phonons' root mean square energy", "program": "dft", "known_error": "In our tests on 39 superconductors it gave 0.3 to 5.5 times the measured transition temperature, and typically 1.3 times, on 20 its λ was typically 1.5 times the value inferred from experiment, and a few metals that hardly superconduct, or don't, got transitions of up to 12 K."}, "notes": ["The mesh of phonons stands for a supercell 13 Å wide. The electrons' smearing of 0.4 eV, with which the phonons were calculated, can hide a weak charge-density wave. For the sums over the Fermi surface, the phonons and their coupling were interpolated onto a much denser mesh.", "A transition temperature of zero means that none was found down to 0.1 K."], "caution": "Some of these results are doubtful; see the notes after them.", "structure": {"origin_choice": 2, "cell": {"a": 4.393, "c": 26.34}, "sites": [["Mg", "8e", 0, 0.25, 0.1231], ["Mg", "8e", 0, 0.25, 0.7945], ["In", "8e", 0, 0.25, 0.2875], ["N", "4a", 0, 0.75, 0.125]], "relaxed_in": "r²SCAN", "starting_structure": "a calculated one, made by putting other elements into a structure from the Materials Project or the Crystallography Open Database and relaxing it with the learned potential PET-OMat"}, "values": {"electron_phonon_coupling_lambda": 0.16, "lambda_by_the_element_that_moves": {"Mg": 0.08, "In": 0.07, "N": 0.02}, "three_lowest_branches_share_of_lambda_percent": 11, "most_strongly_coupled_share_of_the_zone_that_gives_half_of_lambda_percent": 34, "superconducting_temperature_K": 0.0, "superconducting_temperature_at_other_mu_star_K": {"0.10": 0, "0.16": 0}, "superconducting_temperature_anisotropic_K": 0.0, "sommerfeld_coefficient_with_phonon_enhancement_mJ_per_K2_per_mol_of_formula_units": 2.6, "states_of_both_spins_at_fermi_level_per_eV_per_atom": 0.14, "plasma_energy_eV": 3.8, "root_mean_square_fermi_speed_1e6_m_per_s": 0.84, "coupling_weighted_logarithmic_mean_phonon_energy_meV": 18, "coupling_weighted_root_mean_square_phonon_energy_meV": 26, "lambda_times_mean_square_phonon_energy_meV2": 110, "phonon_energy_below_which_half_of_lambda_lies_meV": 18, "highest_phonon_energy_meV": 65}, "ground_state": {"method": "r²SCAN", "program": "dft", "energy_above_hull_meV_per_atom": 14, "magnetic_order": "none"}, "notes_on_the_results": {"notes": ["With an eighth of the points on the mesh for the Fermi surface, λ comes out 1% lower. The full mesh's density of states is within 3% of the converged one. The phonons' own mesh wasn't refined. The phonons were calculated directly at none of the wavevectors that would double the primitive cell, so an instability there could be missed."]}, "run_times": {"this_property": ["r²SCAN single point, 2 runs (14 atoms): 6 s (49 k-points) and 21 s (400 k-points) on 4 vCPUs.", "r²SCAN relaxation (14 atoms, 144 k-points, 4 steps): 7 s on 16 vCPUs (AMD EPYC).", "r²SCAN DFPT electron–phonon coupling with its ground state, Boltzmann resistivity and Eliashberg equations (14 atoms, 243 k-points, 9-point q-mesh, 4,608-point fine k- and q-mesh): 12 min on 60 vCPUs (AMD EPYC).", "Together these used 12 vCPU-hours."]}}